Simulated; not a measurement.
{"property": "capture of carriers at a defect's level", "host": "4H-SiC", "formula": "SiC", "space_group": "P6_3mc", "defect": "a vacancy of Si next to an interstitial F", "symbol": "v_Si–F_i", "level": "(-2/-3)", "lies_on": "the quasi-cubic site of Si", "series": ["Capture at the levels of v_Si–F_i in 4H-SiC", "Capture at the (-2/-3) level of v_Si in 4H-SiC, alone and with a neighbouring defect", "Capture at the (-2/-3) level of F_i in 4H-SiC, alone and with a neighbouring defect"], "method": "Every value is calculated by DFT, and not measured, in our plane-wave PAW DFT code. Each is under its method's name: the screened hybrid HSE06; DD-r²SCAN, which is r²SCAN with a share of 1/ε∞ = 0.151 of unscreened exact exchange; the middle-range hybrid HISS; or plain r²SCAN, whose gap is too narrow. The cell has 160 sites, on r²SCAN's lattice, with a shifted 2×2×2 k-mesh and smooth cutoffs centred on 510 eV (HSE06 and HISS) and 570 eV (DD-r²SCAN and r²SCAN). Each charge's start came from a search of many sites, shapes and spins in r²SCAN and HSE06, on an earlier build. HSE06 relaxed those starts. To find two states that a downhill path joins, one charge's structure is then given the other charge and relaxed. Each method relaxed both states at those spins, and followed each along the line through the minima, with closed shells kept unpolarised. Lower electronic states were searched for at both minima's structures, and not at the other points. The points take a looser SCF tolerance than the default, which moved a test's energy by under 0.2 meV. Where the carrier leaves its orbital on the defect, the difference of the two curves is extended as a straight line. Levels have Kumagai and Oba's correction (Phys. Rev. B 89, 195205), and count from that method's own band edges. The ions beyond the cell are added, as a second vibration that a point charge displaces, to the relaxation energies, Huang–Rhys factors, light, barriers and cross-sections. Cross-sections follow Alkauskas, Yan and Van de Walle (Phys. Rev. B 90, 075202), on each method's anharmonic curves. All take HSE06's electron–phonon coupling with the bands within 26 meV of the edge, uncorrected for the cell's charge, and a point charge's Sommerfeld factor at HSE06's harmonic mean mass. That analysis is by our own code. There is no spin–orbit coupling, dispersion term, vibrational entropy or narrowing of the gap by vibrations.", "lab_check": {"result": "This kind missed most of the marks that were set before it was compared with measurements. Only its levels passed. The figures are HSE06's, mostly for Si, Ge and GaN, and no gate oxide or silicon nitride was checked.", "levels": "Passed in HSE06 and DD-r²SCAN, and missed in the other two. 55 of 57 were found, and missed by 0.13 eV on average (10% of the gap), and by up to 0.67. DD-r²SCAN's missed by 0.13, HISS's by 0.18 and r²SCAN's by 0.28. Differences within a host missed by 0.14 eV, which is 90% of their mean size, though those over 0.2 eV had the right sign in 93% of pairs. The only three in oxides (Ga₂O₃ and ZnO) were all about 0.4 eV too shallow (34 to 71% of their depth). HSE06's gaps of GaN and AlN are 8% too narrow, and the other hybrids' 5 to 16% too wide. Oxides' gaps may be further off.", "relaxation_energies": "Missed. 20 were too large by 0.17 eV on average (53% of the measured mean), as an offset and not a factor, and the other hybrids' were larger still. In GaN about 0.07 eV of that comes from how the measured ones are defined. Changes within a host were good to 28%, and those over 0.1 eV had the right sign in 96% of pairs. Ten phonon energies were 37% too low, largely as they leave out the ions beyond the cell.", "light": "Missed. All 16 energies were too low, by 0.45 eV on average (17%; DD-r²SCAN's missed by 12% and HISS's by 11%) and by up to 1.3 in ZnO, though changes over 0.2 eV within a host all had the right sign. Ten widths in GaN were within 11% on average, but their order was unreliable.", "cross_sections": "Missed badly. 30 of 44 got a value. The 16 that release under three times their relaxation energy were off by a median factor of 10, and by up to 10⁵. The other 14 were off by a median factor of about 6,000, and by up to 10¹⁰ or more, nearly all too low, as were all 7 at attractive centres.", "barriers": "Missed. The cross-sections' own had a value for only 11, which missed by 0.02 eV on average, or as much as their size. Of the 16 classical barriers on the curves, 8 were under 0.1 eV, and the rest were 0.12 to 2.3 eV. So a high barrier or a small cross-section here doesn't show that the real capture is slow."}, "known_error": "A random sample, of 69 levels of 25 defects, was repeated in HSE06 in a cell about twice as large, at one k-point. In gaps over 2 eV the levels moved by 0.3% of the gap on average, the relaxation energies by 1.5% of their mean and the barriers by 5% of theirs. In narrower gaps those were 1.3%, 7% and 27%, the last mostly in a few cases. Cross-sections typically moved under twofold, but at worst by over 10⁵ (in Ge). By the later, fuller set of those repeats, about one in nine distances between the minima, and one in seven Huang–Rhys factors, moved by 10% or more. Searching 26 crossings in all coordinates changed their barriers by about 20% of their mean, and lowered 5 by over 0.1 eV. In a small cell, VASP's HSE06 repeated 172 sums of the two relaxation energies to 0.3% of their mean in the wider gaps, and to 0.5% in the narrower. In one more it ended in another electronic state, and was 55% higher. A barrier that rests on an extended curve is rough. Searching 61 defects again, with three times the random moves, found a lower state at 7 of their 183 stable charges (4%).", "definitions": "Q is the mass-weighted distance along the straight line from the higher charge's minimum (x = 0) to the lower's (x = 1). A charge's relaxation energy is its energy at the other's structure above its own minimum. Its phonon energy is from the cell's curvature along Q about that minimum, and its Huang–Rhys factor counts the phonons in its relaxation. A barrier on the curves is the least classical energy at which the two states meet, with the carrier at its band's edge. Tunnelling or a crossing off the line can make a real activation energy far lower, and a repulsive centre's field adds to it. Marcus's is (released − λ)²/4λ, for the mean relaxation energy λ, where the two are within twofold. A capture is inverted if it releases more than the final charge's relaxation energy. Light's energies are vertical ones, between the level and that band's edge. They're given where they lie in the gap and both charges keep the carrier on the defect, and don't show that it glows. A width is at half height, for a Gaussian. It takes one vibration along the line for all those in the cell, and so is narrower than they would give wherever soft and stiff ones both take part. A cross-section is for direct capture by many phonons alone, into one final structure, and is the coefficient over √(3kT/m), with the density-of-states mass. It leaves out capture through excited or hydrogen-like states, other vibrations, Auger capture and light, so a real one can be far larger. The carrier is taken to be in its band, though many oxides trap holes by themselves. A host's atom between the sites, with an empty site beside it, has sometimes just swung aside by about 1 Å, with its bonds whole. A small v is a vacancy.", "band_gap_eV": {"HSE06": 3.14, "DD-r²SCAN": 3.5, "HISS": 3.68, "r²SCAN": 2.61}, "level_above_valence_band_eV": {"HSE06": 2.91, "DD-r²SCAN": 3.12, "HISS": 3.31, "r²SCAN": 2.59}, "distance_between_the_minima_u½Å": {"HSE06": 1.17, "DD-r²SCAN": 1.23, "HISS": 1.26, "r²SCAN": 1.08}, "longest_move_of_an_atom_Å": {"HSE06": 0.2, "DD-r²SCAN": 0.21, "HISS": 0.22, "r²SCAN": 0.19}, "part_of_each_relaxation_energy_from_ions_beyond_the_cell_eV": 0.09, "states": [{"charge": -2, "net_spin_μB": 1, "structure_in_HSE06": "One F lies 0.72 Å from a 4-fold site of Si, with 1 C at 1.40 Å.", "relaxation_energy_eV": {"HSE06": 0.4, "DD-r²SCAN": 0.44, "HISS": 0.52, "r²SCAN": 0.3}, "phonon_energy_meV": {"HSE06": 46, "DD-r²SCAN": 46, "HISS": 49, "r²SCAN": 44}, "Huang_Rhys_factor": {"HSE06": 7.6, "DD-r²SCAN": 8.4, "HISS": 9.6, "r²SCAN": 5.5}}, {"charge": -3, "net_spin_μB": 0, "structure_in_HSE06": "One F lies 0.72 Å from a 4-fold site of Si, with 1 C at 1.39 Å.", "relaxation_energy_eV": {"HSE06": 0.44, "DD-r²SCAN": 0.47, "HISS": 0.53, "r²SCAN": 0.38}, "phonon_energy_meV": {"HSE06": 47, "DD-r²SCAN": 47, "HISS": 49, "r²SCAN": 46}, "Huang_Rhys_factor": {"HSE06": 8.2, "DD-r²SCAN": 8.9, "HISS": 9.7, "r²SCAN": 7.0}}], "electron_capture": {"reaction": "v_Si–F_i(-2) + e⁻ → v_Si–F_i(-3)", "centre": "repulsive", "energy_released_eV": {"HSE06": 0.23, "DD-r²SCAN": 0.38, "HISS": 0.37, "r²SCAN": 0.02}, "barrier_on_the_curves_eV": {"HSE06": 0.03, "DD-r²SCAN": 0.0, "HISS": 0.01, "r²SCAN": 0.08}, "Marcus's_barrier_eV": {"HSE06": 0.02, "DD-r²SCAN": 0.0, "HISS": 0.01, "r²SCAN": 0.07}, "absorbed_light_that_frees_the_carrier_eV": {"HSE06": 0.64, "DD-r²SCAN": 0.83, "HISS": 0.89, "r²SCAN": 0.32}, "direct_multiphonon_cross_section_at_300_K_cm²": {"HSE06": 2e-19, "DD-r²SCAN": 4.9e-19, "HISS": 3.5e-19, "r²SCAN": 1.5e-20}, "its_range_among_the_hybrids_in_decades": 0.4, "in_HSE06": {"coupling_eV_per_u½Å": 0.025, "coupling_taken_at": "v_Si–F_i(-3)", "Sommerfeld_factor_at_300_K": 0.00034, "coefficient_at_300_K_cm³_per_s": 3.9e-12, "cross_section_cm²": {"150 K": 1.8e-20, "450 K": 5.7e-19}, "its_activation_energy_near_300_K_eV": 0.08}}, "hole_capture": {"reaction": "v_Si–F_i(-3) + h⁺ → v_Si–F_i(-2)", "centre": "attractive", "energy_released_eV": {"HSE06": 2.91, "DD-r²SCAN": 3.12, "HISS": 3.31, "r²SCAN": 2.59}, "barrier_rests_on_an_extended_curve_in": "HSE06, DD-r²SCAN, HISS and r²SCAN", "barrier_on_the_curves_eV": {"HSE06": "over 2.5", "DD-r²SCAN": "over 2.5", "HISS": "over 2.5", "r²SCAN": "over 2.5"}, "Marcus's_barrier_eV": {"HSE06": "over 2.5", "DD-r²SCAN": "over 2.5", "HISS": "over 2.5", "r²SCAN": "over 2.5"}, "emitted_light_eV": {"HSE06": 2.51, "DD-r²SCAN": 2.68, "HISS": 2.79, "r²SCAN": 2.29}, "its_width_at_0_K_eV": {"HSE06": 0.34, "DD-r²SCAN": 0.36, "HISS": 0.41, "r²SCAN": 0.28}, "doubts_on_the_cross_section": "In HSE06 the capture releases over three times its relaxation energy, where one vibration gives far too little, and other routes usually take over. An attractive centre often captures much faster through its hydrogen-like states.", "direct_multiphonon_cross_section_at_300_K_cm²": {"HSE06": "under 1e-24", "DD-r²SCAN": "under 1e-24", "HISS": "under 1e-24", "r²SCAN": "under 1e-24"}, "in_HSE06": {"coupling_eV_per_u½Å": 0.021, "coupling_taken_at": "v_Si–F_i(-2)", "Sommerfeld_factor_at_300_K": 40.0}}, "agreement_between_methods": {"the_level_lies": {"in the gap's upper half": "HSE06, DD-r²SCAN, HISS and r²SCAN"}, "the_lower_barrier_on_the_curves_is": {"the electron's": "HSE06, DD-r²SCAN, HISS and r²SCAN"}, "the_electron's_capture_is": {"not inverted": "HSE06, DD-r²SCAN, HISS and r²SCAN"}, "the_hole's_capture_is": {"inverted": "HSE06, DD-r²SCAN, HISS and r²SCAN"}, "range_of_λ_among_the_hybrids_as_percent_of_its_mean": 22}, "atoms_in_HSE06": {"orbital_that_takes_the_carrier": "By Löwdin's projections at x = 0.5 and one k-point, which can make like atoms differ, it has 57% on C2 (mostly p) and 6% on C4 (mostly p), and 5% on the half of the atoms that is furthest from the defect.", "bonds_and_near_distances_that_change_most_Å_from_-2_to_-3": ["Si3–C2 1.826 → 1.763", "Si2–C2 1.825 → 1.766", "C2–Si1 1.826 → 1.769", "Si3–C7 1.876 → 1.906", "C5–Si1 1.899 → 1.927", "Si2–C6 1.897 → 1.923"], "columns": "atom | place at x = 0, in Å from the defect's middle | move to x = 1, in Å | moments at x = 0 and 1, in μB | Bader charges likewise", "nearest_atoms": ["F1 | 0.00 0.00 0.00 | 0.02 0.20 0.02 | 0.04 0.00 | -0.68 -0.69", "C1 | -0.01 0.16 1.40 | 0.00 0.03 0.02 | 0.00 0.00 | -1.56 -1.56", "C2 | -0.01 -1.88 -1.45 | 0.00 0.01 0.00 | 0.54 0.00 | -2.26 -2.77", "C3 | 1.75 1.19 -1.43 | 0.04 0.03 -0.03 | 0.03 0.00 | -2.75 -2.77", "C4 | -1.77 1.19 -1.42 | -0.03 0.01 -0.02 | 0.04 0.00 | -2.75 -2.77", "Si1 | 1.54 -2.47 -0.70 | -0.05 0.01 -0.04 | 0.04 0.00 | 2.88 2.88", "Si2 | -1.57 -2.48 -0.70 | 0.05 0.01 -0.03 | 0.05 0.00 | 2.88 2.88", "C5 | 1.53 -2.47 1.20 | 0.00 -0.01 -0.01 | 0.00 0.00 | -2.86 -2.86", "C6 | -1.55 -2.47 1.19 | 0.00 -0.01 -0.01 | 0.00 0.00 | -2.86 -2.86", "Si3 | -0.01 -1.58 -3.25 | 0.00 -0.01 0.06 | 0.06 0.00 | 2.87 2.87", "C7 | -0.01 0.19 -3.85 | 0.00 -0.01 -0.01 | 0.02 0.00 | -2.85 -2.87"]}, "curves_in_HSE06": {"columns": "x | Q in u½Å | the cell's energy in eV above its own minimum, of v_Si–F_i(-2) | of v_Si–F_i(-3). Brackets mark a point that the curve leaves out, as one charge's electrons are changing their state there or before it, and a dash one that wasn't obtained.", "points": ["-2.65 | -3.11 | 2.583 | (4.055)", "-1.95 | -2.29 | 1.400 | 2.799", "-1.29 | -1.51 | 0.607 | 1.760", "-0.64 | -0.76 | 0.148 | 0.933", "0.00 | 0.00 | 0.000 | 0.353", "0.25 | 0.29 | 0.021 | 0.200", "0.50 | 0.59 | 0.084 | 0.090", "0.75 | 0.88 | 0.184 | 0.023", "1.00 | 1.17 | 0.316 | 0.000", "1.62 | 1.91 | (0.514) | 0.146", "2.26 | 2.65 | – | 0.612", "2.88 | 3.38 | – | 1.415", "3.51 | 4.12 | – | 2.618"]}, "host_crystal": {"primitive_cell_Å": ["3.0779 0.0000 0.0000", "-1.5390 2.6655 0.0000", "0.0000 0.0000 10.0772"], "supercell_matrix": [[0, 4, 0], [2, -1, -1], [-5, -2, 0]], "nearest_image_Å": 12.3, "means_over_directions_in_r²SCAN": {"optical_permittivity": 6.64, "static_permittivity": 10.0, "mean_longitudinal_optical_phonon_meV": 121}, "masses_of_one_band_and_valley_in_HSE06": {"electron": {"density_of_states": 0.35, "harmonic_mean": 0.34}, "hole": {"density_of_states": 1.6, "harmonic_mean": 0.68}}}, "run_times": ["HSE06 relaxation and search for lower electronic states in our DFT code, 3 runs (160 atoms): 26 to 28 s each on one H100.", "HSE06 in our DFT code: both charges' relaxations, the points of both curves, and the searches for lower electronic states (160 atoms): 241 s on one H100.", "HSE06 relaxation of the perfect supercell, and band edges in the primitive cell, in our DFT code (160 atoms): 17 s on one H200.", "HSE06 electron–phonon couplings with the band edges in our DFT code (160 atoms): 160 s on one H100.", "DD-r²SCAN in our DFT code: both charges' relaxations, the points of both curves, and the searches for lower electronic states (160 atoms): 303 s on one H100.", "DD-r²SCAN relaxation of the perfect supercell, and band edges in the primitive cell, in our DFT code (160 atoms): 17 s on one H200.", "HISS in our DFT code: both charges' relaxations, the points of both curves, and the searches for lower electronic states (160 atoms): 242 s on one H100.", "HISS relaxation of the perfect supercell, and band edges in the primitive cell, in our DFT code (160 atoms): 24 s on one H200.", "r²SCAN in our DFT code: both charges' relaxations, the points of both curves, and the searches for lower electronic states (160 atoms): 1,513 s on 32 vCPUs (AMD EPYC 9755).", "r²SCAN relaxation of the perfect supercell, and band edges in the primitive cell, in our DFT code (160 atoms): 28 s on 32 vCPUs (AMD EPYC)."]}